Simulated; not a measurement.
{"material": "amorphous SiO₂/largely crystalline HfO₂ with an oxide layer of 75% B and 25% Ba", "family": "dipole layers between amorphous silica and largely crystalline hafnia", "design": {"dopant": "B", "codopant": "Ba", "share": 25}, "added_cations_1e14_per_cm2": {"B": 5.44, "Ba": 1.81}, "method": "Learned potentials made this structure. NEP89 quenched the two films, and PET-MAD relaxed them, and then, with every mass set to 25 u, melted the middle of the stack at 5000 K, held it at 3200 K for 4.5 ps, cooled it to 1400 K in 9 ps and then to 100 K, and relaxed it. r²SCAN at 500 eV (PAW, Γ point, dipole correction) then relaxed it for up to 12 steps, towards 0.12 eV/Å. Atoms tagged 0 stayed where the potentials put them, and those tagged 2 moved as one body. The undoped stacks' and crystalline oxides' values were calculated beforehand in the DFT code, with the same PAW files. A threshold shift is the vacuum step of a blank, which is the same stack with a layer of HfO₂, less this stack's.", "check_against_measurements": "This method missed its check: for six elements, differences between mean shifts were 0.32 V off, where 0.25 was allowed and predicting no change gives 0.44. That supports a large change's direction, and not its size. The other quantities are unchecked. No measured shift was compared for B. No measured shift was compared for Ba.", "limits": "There is no silicon channel, gate metal or fixed charge, and the layer was put at the interface by hand. The potentials have no explicit long-range electrostatics. PET-MAD's energies favour large dipoles more than r²SCAN's do, so it probably exaggerates differences between layers. The slab's free faces can set its gap. The melt's height is fixed by an assumed volume for each oxide, which the added thickness mostly repeats.", "note": "This is one small glass. Its step scatters from glass to glass by 0.6 to 1.2 V, depending on the layer, so only the mean of many is a prediction. A state's shares are as the DFT code divides it among the atoms, and another division would give other shares.", "zero_of_the_shifts": "The blank only adds HfO₂ to HfO₂, which should shift nothing, yet its vacuum step lies 0.26 ± 0.05 V from that of the stack with no layer, for an unknown cause. So the zero of these shifts is unsure by about that much, and those from the blank were mostly more negative than the measured ones.", "threshold_shift_of_all_cells_V": {"mean": -0.662, "standard_error": 0.083, "cells": 128, "mean_from_the_stack_with_no_layer": -0.397}, "r2SCAN": {"vacuum_step_hafnia_less_silica_eV": -0.844, "slab_gap_eV": 4.088, "highest_filled_state_shares": {"Si": 0.0, "O": 0.94, "Hf": 0.05, "B": 0.0, "Ba": 0.0}, "lowest_empty_state_shares": {"Si": 0.0, "O": 0.4, "Hf": 0.6, "B": 0.0, "Ba": 0.0}, "threshold_shift_V": -1.073, "largest_force_left_eV_per_angstrom": 1.234, "dopants": {"B": {"effective_coordination_number": 2.82, "oxygen_bond_angstrom": 1.356, "share_of_its_oxygens_on_Si": 0.19, "share_of_its_oxygens_on_Hf": 0.62}, "Ba": {"effective_coordination_number": 5.0, "oxygen_bond_angstrom": 2.681, "share_of_its_oxygens_on_Si": 0.4, "share_of_its_oxygens_on_Hf": 0.5}}, "Si_O_Si_bridges": 45, "oxygens_on_one_Si": 6, "O_O_bonds": 0}, "structure_from_the_learned_potentials": {"cell_angstrom": [10.5, 10.5, 29.0], "elements": "Si Si O O Si O Si O O O O O Si O O O Si O O O O Si O O Si O O O O O Si O O O O O O Si O O Si O O O Si O O O O O O Si O Si O O O Si O Si Si O Si Si Si Si Si O Si O Si O O O O Hf O Hf O O Hf O O Hf Hf Hf O Hf Hf O Hf O O O O O O O O Hf Hf O O O Hf Hf O Hf O O O O O Hf O O Hf Hf O O O Hf O O O O O Hf O O O Hf Hf O O O O Hf Hf Hf O O O O O O B O B Ba O O O O B O O B Ba O O B B", "tags": "1110110010101001010011110011100110001110111001110010000001111010000001102221222211111211211112222121222122122211211222111121112111222122112121211111111111111111111", "positions_angstrom": [[0.535, 8.04, 10.748], [10.366, 5.1, 11.143], [9.646, 7.836, 9.905], [8.092, 8.083, 7.79], [0.242, 2.968, 9.086], [8.21, 0.304, 15.538], [3.524, 4.917, 7.816], [3.116, 3.634, 6.871], [1.855, 8.697, 9.998], [4.098, 6.416, 5.324], [4.196, 2.995, 11.371], [0.769, 2.7, 5.895], [3.487, 2.045, 16.176], [2.774, 8.664, 6.294], [2.64, 6.227, 7.457], [7.67, 1.502, 9.723], [5.498, 5.743, 5.956], [0.342, 4.49, 9.71], [1.29, 6.825, 5.368], [4.812, 10.078, 5.888], [4.402, 8.285, 10.206], [4.593, 4.397, 10.6], [0.673, 6.501, 11.386], [3.606, 0.274, 10.805], [6.309, 0.128, 6.082], [5.06, 5.32, 7.463], [5.43, 7.846, 12.677], [4.382, 5.797, 11.383], [3.561, 4.482, 9.359], [6.863, 2.955, 7.525], [2.055, 2.389, 6.851], [5.138, 1.874, 9.281], [3.254, 0.641, 15.458], [10.346, 6.828, 7.709], [1.585, 2.335, 8.409], [8.13, 5.674, 8.803], [10.447, 1.125, 12.795], [7.561, 1.22, 11.311], [5.97, 1.078, 11.698], [6.619, 6.899, 5.9], [9.978, 2.411, 11.925], [10.362, 2.061, 10.371], [6.652, 6.856, 10.658], [3.594, 10.123, 8.323], [2.75, 7.057, 6.063], [8.703, 5.328, 11.247], [6.239, 4.326, 10.289], [8.351, 10.381, 11.779], [6.418, 1.572, 5.323], [9.166, 7.465, 5.468], [8.338, 2.458, 12.038], [3.431, 10.082, 6.717], [10.021, 4.987, 5.958], [7.791, 7.989, 6.183], [2.642, 0.963, 6.353], [6.151, 4.342, 5.349], [6.517, 0.387, 7.667], [5.144, 7.259, 11.251], [0.224, 9.111, 11.907], [3.326, 9.45, 9.806], [4.661, 1.529, 10.786], [9.66, 3.036, 7.878], [7.392, 5.478, 10.232], [9.029, 7.041, 8.629], [10.364, 6.546, 6.098], [6.956, 3.012, 5.892], [6.589, 1.735, 8.553], [8.534, 3.008, 5.496], [9.867, 3.431, 6.303], [0.066, 3.902, 12.253], [9.741, 10.151, 12.649], [7.341, 9.453, 5.63], [5.984, 7.439, 23.671], [8.376, 9.188, 21.664], [3.176, 0.438, 23.618], [2.613, 6.524, 16.176], [5.655, 2.189, 21.86], [9.793, 0.435, 22.149], [5.983, 0.439, 23.671], [3.126, 9.19, 21.662], [2.153, 9.606, 16.406], [6.105, 4.782, 14.624], [3.905, 5.964, 17.595], [2.594, 2.086, 19.547], [0.132, 3.885, 18.139], [7.127, 9.188, 23.248], [1.67, 0.499, 20.241], [8.063, 2.006, 19.556], [4.542, 7.439, 22.144], [6.097, 2.451, 18.848], [2.62, 9.396, 19.641], [4.847, 2.772, 15.436], [6.011, 8.944, 18.599], [5.655, 5.688, 21.859], [3.126, 2.19, 21.662], [0.734, 0.436, 23.674], [3.126, 5.692, 21.662], [1.958, 5.161, 14.924], [8.424, 3.94, 23.623], [8.216, 5.723, 19.614], [1.879, 5.686, 23.249], [5.983, 3.94, 23.673], [0.404, 9.187, 21.861], [4.482, 7.522, 19.916], [7.128, 5.688, 23.25], [1.879, 2.186, 23.249], [9.136, 2.433, 17.902], [7.128, 2.188, 23.25], [0.734, 3.937, 23.677], [3.174, 3.939, 23.617], [6.608, 4.657, 19.19], [1.824, 7.437, 19.605], [8.376, 2.19, 21.665], [0.181, 7.475, 18.272], [1.076, 9.517, 18.27], [3.176, 7.439, 23.62], [9.791, 7.436, 22.15], [4.542, 3.94, 22.145], [4.157, 0.498, 20.043], [9.317, 3.915, 19.993], [4.419, 3.91, 19.855], [2.925, 5.704, 19.307], [0.404, 5.687, 21.862], [6.822, 0.377, 20.065], [0.216, 3.966, 16.121], [9.47, 7.475, 20.05], [0.403, 2.187, 21.864], [5.391, 0.439, 18.456], [1.782, 3.986, 19.584], [3.803, 1.922, 17.763], [0.735, 7.436, 23.674], [1.88, 9.185, 23.248], [9.791, 3.936, 22.15], [9.392, 0.424, 19.879], [8.425, 7.439, 23.624], [8.425, 0.437, 23.622], [9.408, 5.765, 18.051], [8.014, 9.247, 19.522], [4.543, 0.44, 22.146], [10.11, 0.494, 17.691], [5.654, 9.19, 21.858], [1.04, 1.971, 18.21], [8.376, 5.691, 21.664], [7.734, 0.438, 17.841], [1.422, 5.697, 17.832], [0.535, 0.185, 16.022], [1.437, 4.065, 15.577], [5.937, 0.483, 16.39], [7.264, 0.418, 16.549], [7.532, 6.685, 13.607], [1.062, 7.789, 16.428], [3.319, 8.225, 15.362], [6.908, 7.34, 19.842], [7.315, 8.663, 14.996], [8.269, 9.579, 14.885], [9.198, 8.924, 17.915], [3.596, 9.737, 17.889], [5.661, 3.696, 19.26], [5.041, 9.816, 14.206], [9.326, 9.385, 13.993], [2.338, 3.056, 15.832], [5.454, 3.82, 15.052], [5.708, 7.871, 19.404]]}, "structure_after_r2SCAN": {"cell_angstrom": [10.5, 10.5, 29.0], "elements": "Si Si O O Si O Si O O O O O Si O O O Si O O O O Si O O Si O O O O O Si O O O O O O Si O O Si O O O Si O O O O O O Si O Si O O O Si O Si Si O Si Si Si Si Si O Si O Si O O O O Hf O Hf O O Hf O O Hf Hf Hf O Hf Hf O Hf O O O O O O O O Hf Hf O O O Hf Hf O Hf O O O O O Hf O O Hf Hf O O O Hf O O O O O Hf O O O Hf Hf O O O O Hf Hf Hf O O O O O O B O B Ba O O O O B O O B Ba O O B B", "tags": "1110110010101001010011110011100110001110111001110010000001111010000001102221222211111211211112222121222122122211211222111121112111222122112121211111111111111111111", "positions_angstrom": [[0.503, 8.03, 10.813], [10.36, 5.089, 11.154], [9.666, 7.844, 9.889], [8.092, 8.083, 7.79], [0.241, 2.971, 9.089], [7.546, 0.905, 14.86], [3.524, 4.917, 7.816], [3.116, 3.634, 6.871], [1.828, 8.778, 10.128], [4.098, 6.416, 5.324], [4.189, 3.067, 11.356], [0.769, 2.7, 5.895], [2.695, 2.883, 15.437], [2.774, 8.664, 6.294], [2.64, 6.227, 7.457], [7.678, 1.584, 9.701], [5.498, 5.743, 5.956], [0.342, 4.486, 9.71], [1.29, 6.825, 5.368], [4.812, 10.078, 5.888], [4.413, 8.384, 10.333], [4.609, 4.482, 10.614], [0.692, 6.481, 11.37], [3.565, 0.367, 10.798], [6.309, 0.128, 6.082], [5.06, 5.32, 7.463], [5.518, 7.881, 12.788], [4.401, 5.881, 11.386], [3.574, 4.52, 9.361], [6.863, 2.955, 7.525], [2.055, 2.389, 6.851], [5.127, 1.897, 9.245], [2.656, 1.416, 14.795], [10.346, 6.828, 7.709], [1.585, 2.335, 8.409], [8.13, 5.674, 8.803], [10.426, 1.033, 12.707], [7.536, 1.264, 11.276], [5.946, 1.143, 11.65], [6.619, 6.899, 5.9], [9.983, 2.379, 11.914], [10.354, 2.048, 10.351], [6.65, 6.925, 10.601], [3.594, 10.123, 8.323], [2.75, 7.057, 6.063], [8.72, 5.338, 11.243], [6.244, 4.379, 10.309], [8.302, 10.377, 11.59], [6.418, 1.572, 5.323], [9.166, 7.465, 5.468], [8.347, 2.444, 12.046], [3.431, 10.082, 6.717], [10.021, 4.987, 5.958], [7.791, 7.989, 6.183], [2.642, 0.963, 6.353], [6.151, 4.342, 5.349], [6.517, 0.387, 7.667], [5.232, 7.333, 11.354], [0.039, 8.98, 12.041], [3.322, 9.492, 9.856], [4.634, 1.613, 10.755], [9.66, 3.036, 7.878], [7.398, 5.539, 10.265], [9.029, 7.041, 8.629], [10.364, 6.546, 6.098], [6.956, 3.012, 5.892], [6.589, 1.735, 8.553], [8.534, 3.008, 5.496], [9.867, 3.431, 6.303], [0.095, 3.864, 12.236], [9.567, 10.14, 12.6], [7.341, 9.453, 5.63], [5.335, 8.552, 23.085], [7.727, 10.301, 21.078], [2.528, 1.552, 23.032], [1.892, 7.414, 15.685], [5.006, 3.302, 21.274], [9.144, 1.548, 21.563], [5.334, 1.553, 23.085], [2.478, 10.303, 21.075], [1.486, 10.548, 15.808], [5.987, 5.208, 14.453], [3.214, 6.934, 17.101], [1.955, 3.132, 18.957], [-0.498, 4.948, 17.635], [6.479, 10.301, 22.662], [1.009, 1.571, 19.625], [7.295, 3.173, 18.952], [3.893, 8.552, 21.558], [5.322, 3.477, 18.031], [1.987, 10.45, 19.064], [3.987, 3.703, 14.764], [5.365, 10.029, 18.03], [5.006, 6.801, 21.273], [2.477, 3.303, 21.076], [0.086, 1.549, 23.088], [2.477, 6.805, 21.076], [1.447, 5.976, 14.427], [7.776, 5.053, 23.037], [7.591, 6.796, 19.032], [1.231, 6.799, 22.663], [5.335, 5.053, 23.087], [-0.244, 10.301, 21.275], [3.808, 8.64, 19.329], [6.48, 6.801, 22.663], [1.23, 3.3, 22.663], [8.45, 3.568, 17.37], [6.48, 3.301, 22.663], [0.085, 5.05, 23.091], [2.526, 5.052, 23.031], [6.201, 5.285, 19.025], [1.163, 8.514, 19.081], [7.727, 3.303, 21.079], [-0.473, 8.577, 17.741], [0.439, 10.528, 17.708], [2.527, 8.552, 23.034], [9.143, 8.55, 21.563], [3.894, 5.053, 21.559], [3.502, 1.59, 19.406], [8.836, 5.122, 19.412], [3.807, 4.954, 19.275], [2.242, 6.784, 18.817], [-0.245, 6.8, 21.276], [6.133, 1.514, 19.37], [-0.479, 5.093, 15.54], [8.811, 8.5, 19.473], [-0.246, 3.3, 21.278], [4.671, 1.475, 17.744], [1.174, 5.034, 19.06], [3.001, 2.86, 17.047], [0.087, 8.55, 23.088], [1.232, 10.299, 22.662], [9.143, 5.05, 21.564], [8.682, 1.548, 19.3], [7.776, 8.552, 23.038], [7.776, 1.55, 23.036], [8.606, 6.898, 17.328], [7.341, 10.374, 18.95], [3.894, 1.553, 21.56], [9.481, 1.584, 17.206], [5.005, 10.303, 21.272], [0.365, 3.099, 17.652], [7.727, 6.804, 21.078], [7.171, 1.513, 17.131], [0.693, 6.747, 17.375], [-0.11, 1.22, 15.545], [0.745, 4.906, 14.957], [5.336, 1.395, 15.725], [6.669, 1.275, 15.877], [7.918, 6.896, 14.538], [0.346, 8.737, 15.865], [2.611, 9.054, 14.848], [6.21, 8.31, 19.145], [6.917, 9.088, 15.156], [7.782, 10.011, 14.73], [8.563, 10.015, 17.403], [2.948, 10.697, 17.28], [5.018, 4.619, 18.723], [4.719, 10.028, 13.89], [8.895, 9.621, 13.964], [1.376, 3.684, 15.023], [4.985, 4.486, 14.634], [5.034, 8.938, 18.791]]}, "run_times": ["melt and quench of 2 cells with the learned potential PET-MAD, 64 runs (163 atoms): 2,264 to 5,945 s each on 4 vCPUs (AMD EPYC, Intel Xeon).", "r²SCAN relaxation, 128 runs (163 atoms): 100 to 1,123 s each on 16 vCPUs (AMD EPYC, Intel Xeon).", "HSE06 single point, 4 runs (163 atoms): 363 to 443 s each on 16 vCPUs (AMD EPYC)."]}